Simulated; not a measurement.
{"formula": "AgAuAl2Te4", "space_group": "I-42m", "property": "Raman spectrum", "method": {"name": "harmonic modes at Γ, from force constants by displacements in r²SCAN+rVV10, and Born charges and Raman tensors by perturbation theory in r²SCAN, with Placzek's formula for a powder's areas at 532 nm and 300 K, off resonance", "program": "The DFT code, with our own scripts for the modes, their symmetries and their areas", "known_error": "In our tests on 40 insulators, half of 110 measured Raman lines were met within 1.4%, and nine in ten within 7%; the line of largest area was the one that is measured strongest in 8 of 10 crystals (whose spectra we took from memory), and no efficiency was set against a measured one."}, "notes": ["Strongest means of largest area. Widths aren't calculated, and a narrow line may stand taller.", "Only a few kinds of bond are examined in naming a mode's motion, so it may also stretch others.", "Stability away from Γ wasn't calculated.", "The values leave out spin–orbit coupling.", "The remaining notes are on the crystal's structure and ground state.", "r²SCAN+rVV10 puts Cu's and Ag's filled d levels too high, so such a compound's gap is typically 0.6 to 1.1 eV too narrow, and can close.", "With spin–orbit coupling a gap in r²SCAN+rVV10 is usually too narrow, so it needn't be nearer the real one than the gap without."], "caution": "Some of these results are doubtful; see the notes after them.", "values": {"lines_allowed_by_symmetry": 14, "strongest_line_cm-1": 145, "strongest_line_percent_of_area": 59, "strongest_line_efficiency_1e-9_per_cm_per_sr": 4200, "total_efficiency_1e-9_per_cm_per_sr": 7200, "lines": [{"frequency_cm-1": 27, "symmetry": "E", "area_percent_of_strongest": null, "kinetic_energy_and_motion": "Te 47%, Au 40%"}, {"frequency_cm-1": 30, "symmetry": "B2", "area_percent_of_strongest": null, "kinetic_energy_and_motion": "Au 44%, Ag 29%, Te 27%"}, {"frequency_cm-1": 53, "symmetry": "E", "area_percent_of_strongest": 1, "kinetic_energy_and_motion": "Ag 45%, Te 34%, Au 18%"}, {"frequency_cm-1": 81, "symmetry": "B1", "area_percent_of_strongest": "<1", "kinetic_energy_and_motion": "Te 81%, Al 19%"}, {"frequency_cm-1": 110, "symmetry": "B2", "area_percent_of_strongest": 5, "kinetic_energy_and_motion": "Ag 38%, Te 34%, Au 26%; stretches Au–Te"}, {"frequency_cm-1": 123, "symmetry": "E", "area_percent_of_strongest": 16, "kinetic_energy_and_motion": "Te 78%, Au 18%; stretches Au–Te"}, {"frequency_cm-1": 130, "symmetry": "A1", "area_percent_of_strongest": 7, "kinetic_energy_and_motion": "Te 100%"}, {"frequency_cm-1": 136, "symmetry": "E", "area_percent_of_strongest": 36, "kinetic_energy_and_motion": "Te 58%, Ag 40%"}, {"frequency_cm-1": 145, "symmetry": "A1", "area_percent_of_strongest": 100, "kinetic_energy_and_motion": "Te 100%"}, {"frequency_cm-1": 163, "symmetry": "B2", "area_percent_of_strongest": "<1", "kinetic_energy_and_motion": "Te 72%, Ag 20%; stretches Au–Te"}, {"frequency_cm-1": 270, "symmetry": "B1", "area_percent_of_strongest": "<1", "kinetic_energy_and_motion": "Al 81%, Te 19%; stretches Al–Te"}, {"frequency_cm-1": 274, "symmetry": "E", "area_percent_of_strongest": 4, "kinetic_energy_and_motion": "Al 82%, Te 18%; stretches Al–Te"}, {"frequency_cm-1": 297, "symmetry": "E", "area_percent_of_strongest": "<1", "kinetic_energy_and_motion": "Al 94%; stretches Al–Te"}, {"frequency_cm-1": 339, "symmetry": "B2", "area_percent_of_strongest": "<1", "kinetic_energy_and_motion": "Al 91%; stretches Al–Te"}], "optical_modes_by_where_symmetry_allows_them": {"Raman": "2A1 + 2B1", "Raman and infrared": "4B2 + 6E", "neither Raman nor infrared": "A2"}, "mean_electronic_permittivity": 8.89}, "structure": {"cell": {"a": 6.105, "c": 12.846}, "sites": [["Ag", "2a", 0, 0, 0], ["Au", "2b", 0, 0, 0.5], ["Al", "4d", 0, 0.5, 0.25], ["Te", "8i", 0.2482, 0.2482, 0.3694]], "relaxed_in": "r²SCAN+rVV10", "starting_structure": "a calculated one from the Alexandria database"}, "ground_state": {"method": "r²SCAN+rVV10", "program": "dft", "energy_above_hull_meV_per_atom": 53, "magnetic_order": "none"}, "notes_on_the_results": {"notes": ["Its lines under 50 cm⁻¹ aren't counted among the strongest, in the shares or in the efficiencies. They lie close to the laser's own line, and their areas go nearly as the inverse square of an unsure frequency. As calculated, and in percent of the strongest line above 50 cm⁻¹, those areas are 147 at 27 and 7 at 30 cm⁻¹.", "In the vibration at 145 cm⁻¹, with the largest move of an atom taken as 0.1 Å, the first-order changes of length include +0.06 Å for Al–Te (2.65 Å long), −0.08 Å for Au–Te (2.72 Å long) and −0.04 Å for Ag–Te (2.75 Å long).", "With a least direct gap of only 0.78 eV in r²SCAN+rVV10, the Raman strengths are rough, and in our test a gap of 1.2 eV gave ZnO the wrong strongest line. They grow fast as a gap narrows, so any error in the gap shows in them, and a laser of 2.33 eV that is near the real gap, or above it, gives other strengths, by resonance.", "Polar modes are given at their transverse frequencies, with only the Raman area that is scattered within about 15 cm⁻¹ of those. Their longitudinal and oblique waves scatter at other frequencies, up to 351 cm⁻¹, and are left out of the lines, the total and the shares."]}, "run_times": {"this_property": ["r²SCAN+rVV10 finite-difference Γ-point phonons with their ground state (8 atoms, 144 k-points): 1.9 min on 16 vCPUs (Intel Xeon).", "r²SCAN DFPT permittivity and Born charges with their ground state (8 atoms, 144 k-points, further k-points of its own for the field's response): 22 s on 16 vCPUs (AMD EPYC).", "r²SCAN DFPT Raman tensors and χ⁽²⁾ with their ground state (8 atoms, 4×4×4 k-mesh, 7×7×7 k-mesh for the density and further k-points of its own for the field's response): 16 min on 16 vCPUs (Intel Xeon).", "Together these used 4.9 vCPU-hours."]}}